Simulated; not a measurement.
{"formula": "Cs2Mg(SCN)4·2H2O", "space_group": "C2/c", "property": "dielectric response", "method": {"name": "r²SCAN perturbation theory for the field, and r²SCAN+rVV10 finite displacements for the vibrations, at 0 K", "program": "dft"}, "notes": ["Harmonic stretches of bonds to H lie several per cent above the real ones.", "Any group that turns in the real crystal, and would add to the static permittivity, is held here in one orientation.", "The indices and the reflectance, at normal incidence, hold well below the gap and above the vibrations, and the polarisability is by Clausius and Mossotti's relation. A single permittivity is a mean over directions, and the single index and the reflectance follow from the mean electronic permittivity. The principal indices are listed lowest first, and the birefringence is their spread.", "Tensors have x along a and y in the plane of a and b, and a Born tensor is that of the atom at its site's listed position, with a row for each direction of the field. An element's sites are numbered in the structure's order.", "The listed frequencies are harmonic, at Γ and transverse, with each degenerate set given once. Stability away from Γ wasn't calculated.", "The remaining notes are on the crystal's structure and ground state.", "The gap in r²SCAN+rVV10 is typically 20 to 30% too narrow, by our tests."], "structure": {"cell": {"a": 15.512, "b": 11.355, "c": 11.187, "beta": 133.22}, "sites": [["Cs", "8f", 0.1472, 0.3679, 0.1597], ["Mg", "4a", 0, 0, 0], ["C", "8f", 0.0973, 0.2413, 0.4668], ["C", "8f", 0.2422, 0.1211, 0.117], ["O", "8f", 0.1078, 0.0525, 0.7471], ["N", "8f", 0.0553, 0.1512, 0.4578], ["N", "8f", 0.1484, 0.0911, 0.0616], ["H", "8f", 0.108, 0.1349, 0.772], ["H", "8f", 0.1119, 0.0067, 0.8238], ["S", "8f", 0.1267, 0.3417, 0.8045], ["S", "8f", 0.1523, 0.3674, 0.4817]], "relaxed_in": "r²SCAN+rVV10", "starting_structure": "a calculated one from the Materials Cloud three-dimensional crystals database, as copied in the data set Massive Atomic Diversity"}, "values": {"static_permittivity": 5.53, "electronic_permittivity": 2.88, "ionic_permittivity": 2.65, "refractive_index": 1.7, "principal_refractive_indices": [1.588, 1.733, 1.763], "birefringence": 0.175, "reflectance_below_the_gap": 0.067, "electronic_polarisability_Å3_per_formula_unit": 33.0, "static_permittivity_tensor": [[5.66, 0, 0.98], [0, 6.05, 0], [0.98, 0, 4.87]], "electronic_permittivity_tensor": [[3.06, 0, 0.16], [0, 3.0, 0], [0.16, 0, 2.57]], "born_charges_e": [{"site": "Cs", "mean": 1.3, "tensor": [[1.33, -0.1, -0.08], [0.03, 1.28, -0.09], [-0.03, -0.01, 1.28]]}, {"site": "Mg", "mean": 2.76, "tensor": [[3.12, -0.04, 0.38], [-0.25, 3.0, 0.1], [0.41, 0.08, 2.17]]}, {"site": "C1", "mean": 0.77, "tensor": [[0.48, 1.11, 0.12], [1.16, 1.93, 0.2], [0.01, 0.03, -0.11]]}, {"site": "C2", "mean": 0.74, "tensor": [[1.89, 0.68, 0.86], [0.57, 0, 0.23], [0.85, 0.26, 0.34]]}, {"site": "O", "mean": -1.15, "tensor": [[-0.93, -0.12, -0.21], [-0.03, -1.47, -0.06], [-0.1, -0.07, -1.05]]}, {"site": "N1", "mean": -1.33, "tensor": [[-1.21, -0.68, -0.17], [-0.77, -2.14, -0.04], [-0.07, 0.06, -0.64]]}, {"site": "N2", "mean": -1.29, "tensor": [[-2.03, -0.4, -0.63], [-0.3, -0.93, -0.19], [-0.6, -0.2, -0.9]]}, {"site": "H1", "mean": 0.6, "tensor": [[0.32, 0.16, 0.08], [0.05, 1.07, 0.04], [0.03, 0.11, 0.4]]}, {"site": "H2", "mean": 0.52, "tensor": [[0.42, 0.03, 0.13], [0.02, 0.6, 0], [0, -0.01, 0.53]]}, {"site": "S1", "mean": -0.78, "tensor": [[-1.14, -0.33, -0.3], [-0.3, -0.64, -0.11], [-0.33, -0.13, -0.57]]}, {"site": "S2", "mean": -0.75, "tensor": [[-0.68, -0.41, 0], [-0.43, -1.19, -0.07], [0.03, -0.02, -0.36]]}], "infrared_active_frequencies_cm-1": [38, 49, 53, 54, 55, 72, 74, 74, 75, 81, 89, 90, 103, 104, 111, 121, 121, 132, 140, 143, 144, 155, 168, 170, 187, 208, 213, 222, 227, 304, 306, 334, 347, 372, 385, 391, 422, 471, 483, 488, 492, 492, 506, 507, 507, 513, 604, 624, 645, 827, 829, 849, 851, 1601, 1607, 2108, 2117, 2125, 2133, 3526, 3531, 3738, 3738], "permittivity_that_each_adds": [0.06, 0.01, 0.09, 0.01, 0.1, 0.02, 0.32, 0.04, 0.1, 0.11, 0.06, 0.0, 0.01, 0.09, 0.04, 0.01, 0.08, 0.0, 0.23, 0.04, 0.19, 0.02, 0.01, 0.0, 0.0, 0.0, 0.04, 0.02, 0.11, 0.04, 0.04, 0.2, 0.02, 0.08, 0.02, 0.04, 0.17, 0.07, 0.0, 0.0, 0.0, 0.01, 0.0, 0.0, 0.0, 0.05, 0.02, 0.02, 0.0, 0.0, 0.0, 0.0, 0.0, 0.01, 0.0, 0.0, 0.01, 0.02, 0.0, 0.0, 0.01, 0.0, 0.0], "other_optical_frequencies_cm-1": [44, 45, 51, 54, 55, 58, 61, 74, 83, 90, 96, 100, 105, 107, 108, 112, 114, 123, 132, 137, 156, 157, 165, 171, 190, 191, 202, 206, 225, 227, 289, 293, 353, 408, 478, 482, 487, 491, 494, 502, 506, 507, 507, 604, 606, 638, 823, 824, 844, 845, 1594, 1605, 2103, 2111, 2129, 2131, 3527, 3528, 3737, 3738], "highest_polar_longitudinal_frequency_cm-1": 3741}, "ground_state": {"method": "r²SCAN+rVV10", "program": "dft", "energy_above_hull_meV_per_atom": 99, "magnetic_order": "none"}, "notes_on_the_results": {"notes": ["Of the 2.65 that the ions add to the mean permittivity, 0.32 comes from the vibration at 74 cm⁻¹ (kinetic energy 38% Cs and 35% S) and 0.23 from that at 140 cm⁻¹ (30% O, 28% S, 19% N and 10% H). The polar vibrations' mean frequency, weighted by what each adds and taken over inverse squares, is 106 cm⁻¹. That leaves out those under 53 cm⁻¹, which together add only 0.07.", "The lowest optical vibration's kinetic energy is 45% Cs and 32% S, and the highest one's 94% H.", "The structure's symmetry forbids piezoelectricity."], "on_the_method": {"known_error": "In our tests against measurements, in r²SCAN, electronic permittivities of main-group and closed-shell compounds were typically 4% too high (65 crystals), and static ones under 20 were 4% off (85, mostly measured at room temperature), but no tested crystal was molecular or hydrogen-bonded."}}, "run_times": {"this_property": ["r²SCAN+rVV10 finite-difference Γ-point phonons with their ground state (42 atoms, 16 k-points): 14 min on 16 vCPUs (Intel Xeon).", "r²SCAN DFPT permittivity and Born charges with their ground state (42 atoms, 16 k-points, further k-points of its own for the field's response): 47 s on 16 vCPUs (Intel Xeon).", "Together these used 3.9 vCPU-hours."]}}